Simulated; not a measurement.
{"fragment": "CCOH", "formula": "C2HO", "face": "Cu(111)", "about": "Part of a network of reactions for the thermal atomic layer deposition of Cu on itself. The slab was cut from the crystal at rev-vdW-DF2's lattice (a = 3.608 Å), and is 6.2 Å thick, with its lowest 50% of atoms held. In rev-vdW-DF2's tests of this slab with Cl, CO and an adatom, a finer k-mesh than the energies' moved an energy of adsorption by up to 0.02 eV (1.4%), a wider cell (where the site was the same) by 0.03 eV (2.2%), and more held layers by 0.04 eV (3.0%), where the percentages are of those energies' mean size.", "method": "Plane-wave PAW DFT. rev-vdW-DF2 made the structures and vibrations, from starts that learned potentials proposed, and r²SCAN+rVV10, optB88-vdW and RPBE are single points on those structures. optB88-vdW is close kin to rev-vdW-DF2, so their agreement shows little, and RPBE has no dispersion, so it binds large fragments too weakly. A star marks what is adsorbed. Each fragment is alone in its cell on a clean face, where a film that grows is crowded and rough. Energies are electronic, with no zero-point energy unless they say so. The slab is Cu64, with its lowest 32 atoms held, in a cell of 0.90 nm² by 22.5 Å, with a dipole correction. Its k-mesh is 2×2 shifted for structures and 4×4 shifted for energies, which are extrapolated from a Gaussian smearing of 0.2 eV. Each energy had a search for lower electronic states. rev-vdW-DF2's also tested for a magnet, and the other methods have spin only where it found one. Free molecules and solids were relaxed in rev-vdW-DF2 too, in cells and meshes of their own, and each method has one cutoff for them and the slab. Atoms count as bonded within 1.22 times the sum of their covalent radii plus 0.1 Å, and hollows of different stacking aren't told apart. Wavenumbers are with the slab held still, so by the reduced mass the stretch of a bond to one of its atoms is too low, by up to about half where that atom is much the lighter.", "search": "The learned potential PET-MAD relaxed 112 starts, which were made by docking it at random sites. It then tried 64 changes to the lowest. Another learned potential relaxed 144 more starts. DFT relaxed 5 of the proposed structures.", "known_errors": ["Against 9 binding energies of H, O and small molecules on Ru, Rh and Ir, derived from measurements, the mean absolute error was 0.33 eV (29% of the mean size) in rev-vdW-DF2, 0.49 (43%) in r²SCAN+rVV10, 0.33 (29%) in optB88-vdW and 0.29 (25%) in RPBE. In rev-vdW-DF2, all of them were too strong. RPBE's error is mostly that of NH₃ and two alkanes, which it binds too weakly or not at all. In rev-vdW-DF2, 7 differences between them of over 0.2 eV (0.61 on average) were 25% off, and 100% had the right sign. So rev-vdW-DF2 missed our pass mark (0.2 eV and 25%, with differences under 50% off and 85% right in sign). Trends between faces are barely tested. No measured case had a halogen, a precursor or a large ligand, or was on Mo or a compound.", "A random 75 early fragments were searched again, about three times as hard and from another seed. In rev-vdW-DF2 that found a state over 0.1 eV lower (3% of a mean formation energy) in 6 of them, by at most 0.8 eV. The larger ones among them had had about 50 to 65 starts on PET-MAD, where later ones have 112."], "formation_energy_eV": {"reaction": "2 CH4(g) + H2O(g) → CCOH* + 4.5 H2(g)", "rev-vdW-DF2": 4.59, "r²SCAN+rVV10": 4.75, "optB88-vdW": 4.57, "RPBE": 5.4, "range": "0.83 eV, 17% of their mean size (0.18 eV without RPBE)", "signs": "agree"}, "in_rev-vdW-DF2": {"bonded": "C to 3 Cu; C to 1 Cu", "bonds_to_the_slab_Å": {"C1–Cu(s)": [1.96, 1.97, 2.13], "C2–Cu(s)": [2.05]}, "own_bonds_Å": {"C1–C2": 1.29, "C2–O3": 1.31, "O3–H4": 0.98}, "bader_charge_e": -0.44, "bader_charges_e": {"C1": -0.29, "C2": 0.34, "O3": -1.08, "H4": 0.59}, "work_function_eV": {"clean": 5.02, "with_it": 4.68}, "d_band_centre_of_the_bonded_atoms_when_clean_eV": -2.44, "largest_move_of_a_slab_atom_Å": 0.14, "wavenumbers_cm-1": "36 115 215 273 291 370 444 479 1046 1220 1793 3554", "poses_and_their_eV_above_it_on_the_structures_mesh": [["C to 3 Cu; C to 1 Cu", 0.0], ["C to 3 Cu; C to 1 Cu", 0.03], ["C to 3 Cu (×2)", 0.2]], "structure_Å": "C1 0.00 0.00 1.37; C2 -0.94 0.58 2.03; O3 -1.48 0.93 3.18; H4 -2.30 1.43 3.02; Cu(s) -0.06 -1.47 0.07; Cu(s) -1.46 0.85 0.07; Cu(s) 1.25 0.79 0.07"}, "run_times": ["a search for a fragment's poses with the learned potential PET-MAD (68 atoms): 457 s on 16 vCPUs (AMD EPYC).", "relaxations with a learned potential, and not DFT (68 atoms): 33 s on one shared H100.", "rev-vdW-DF2 relaxation of a slab, 6 runs (64 to 68 atoms): 33 to 301 s each on 16 vCPUs (AMD EPYC, Intel Xeon).", "rev-vdW-DF2 single point on a slab, with a search for lower electronic states, 3 runs (64 to 68 atoms): 61 to 355 s each on 16 vCPUs (AMD EPYC, Intel Xeon).", "r²SCAN+rVV10 single point on a slab, with a search for lower electronic states, 2 runs (64 to 68 atoms): 156 to 202 s each on 16 vCPUs (AMD EPYC).", "optB88-vdW single point on a slab, with a search for lower electronic states, 2 runs (64 to 68 atoms): 51 to 72 s each on 16 vCPUs (AMD EPYC).", "RPBE single point on a slab, with a search for lower electronic states, 2 runs (64 to 68 atoms): 42 to 143 s each on 16 vCPUs (AMD EPYC, Intel Xeon).", "rev-vdW-DF2 force constants of an adsorbate by finite differences in the DFT code (68 atoms): 241 s on 16 vCPUs (AMD EPYC)."]}